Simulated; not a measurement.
{"material": "amorphous SiO₂/largely crystalline HfO₂ with an oxide layer of 75% Ga and 25% Pr", "family": "dipole layers between amorphous silica and largely crystalline hafnia", "design": {"dopant": "Ga", "codopant": "Pr", "share": 25}, "added_cations_1e14_per_cm2": {"Ga": 5.44, "Pr": 1.81}, "method": "Learned potentials made this structure. NEP89 quenched the two films, and PET-MAD relaxed them, and then, with every mass set to 25 u, melted the middle of the stack at 5000 K, held it at 3200 K for 4.5 ps, cooled it to 1400 K in 9 ps and then to 100 K, and relaxed it. r²SCAN in our DFT code at 500 eV (PAW, Γ point, dipole correction) then relaxed it for up to 12 steps, towards 0.12 eV/Å. Atoms tagged 0 stayed where the potentials put them, and those tagged 2 moved as one body. The undoped stacks' and crystalline oxides' values were calculated beforehand in our DFT code, with the same PAW files. A threshold shift is the vacuum step of a blank, which is the same stack with a layer of HfO₂, less this stack's. The learned potential is poor for open 4f shells, so it melted La in place of Pr, and only the DFT relaxation tells the two apart. There Pr is trivalent, with its 4f electrons held in the core, so their levels are left out of the gap.", "check_against_measurements": "This method missed its check: for six elements, differences between mean shifts were 0.32 V off, where 0.25 was allowed and predicting no change gives 0.44. That supports a large change's direction, and not its size. The other quantities are unchecked. No measured shift was compared for Ga. No measured shift was compared for Pr.", "limits": "There is no silicon channel, gate metal or fixed charge, and the layer was put at the interface by hand. The potentials have no explicit long-range electrostatics. PET-MAD's energies favour large dipoles more than r²SCAN's do, so it probably exaggerates differences between layers. The slab's free faces can set its gap. The melt's height is fixed by an assumed volume for each oxide, which the added thickness mostly repeats.", "note": "This is one small glass. Its step scatters from glass to glass by 0.6 to 1.2 V, depending on the layer, so only the mean of many is a prediction. A state's shares are as our DFT code divides it among the atoms, and another division would give other shares.", "caution": "Some of these results are doubtful; see the notes after them.", "zero_of_the_shifts": "The blank only adds HfO₂ to HfO₂, which should shift nothing, yet its vacuum step lies 0.26 ± 0.05 V from that of the stack with no layer, for an unknown cause. So the zero of these shifts is unsure by about that much, and those from the blank were mostly more negative than the measured ones. This layer's mean shift is negative from the blank and positive from the stack with no layer, so the calculation doesn't show which way it moves a threshold.", "threshold_shift_of_all_cells_V": {"mean": -0.034, "standard_error": 0.068, "cells": 127, "mean_from_the_stack_with_no_layer": 0.227}, "r2SCAN": {"vacuum_step_hafnia_less_silica_eV": -1.435, "slab_gap_eV": 3.716, "highest_filled_state_shares": {"Si": 0.0, "O": 0.95, "Hf": 0.0, "Ga": 0.03, "Pr": 0.02}, "lowest_empty_state_shares": {"Si": 0.01, "O": 0.45, "Hf": 0.49, "Ga": 0.03, "Pr": 0.02}, "threshold_shift_V": -0.36, "largest_force_left_eV_per_angstrom": 0.09, "dopants": {"Ga": {"effective_coordination_number": 3.77, "oxygen_bond_angstrom": 1.84, "share_of_its_oxygens_on_Si": 0.33, "share_of_its_oxygens_on_Hf": 0.44}, "Pr": {"effective_coordination_number": 3.7, "oxygen_bond_angstrom": 2.296, "share_of_its_oxygens_on_Si": 0.12, "share_of_its_oxygens_on_Hf": 0.5}}, "Si_O_Si_bridges": 44, "oxygens_on_one_Si": 8, "O_O_bonds": 0}, "structure_from_the_learned_potentials": {"cell_angstrom": [10.5, 10.5, 29.0], "elements": "Si O O Si O O Si O O O O O O O O O O O Si Si O Si O O O O Si Si O O Si O O Si Si O Si O Si Si O O O O Si Si O O O O O O O Si Si O O O Si Si Si O O Si O O O Si O O O Si O O O O Hf O O O O Hf O O O O Hf O O O O O O Hf O Hf O O Hf O O O O Hf Hf Hf Hf Hf O Hf Hf Hf Hf O Hf Hf Hf O Hf O O O O Hf O Hf O O O O O O O O O O Hf O O Hf O Hf O O O Ga Pr O O O O O Ga O Pr Ga Ga O O O O Ga Ga O", "tags": "00100110100011011001000010011011101100100111100001101101110010010111010111121121111211222212122221221222112121112122112211122111221212221122211211111111111111111111", "positions_angstrom": [[9.808, 4.388, 6.137], [6.827, 3.411, 7.931], [9.796, 6.966, 12.374], [0.954, 9.727, 6.585], [6.502, 7.398, 5.589], [4.86, 6.744, 10.038], [2.979, 4.491, 9.268], [2.878, 5.903, 8.493], [8.595, 7.62, 9.927], [0.759, 0.532, 5.599], [5.803, 4.938, 6.141], [9.678, 7.114, 7.593], [5.219, 5.687, 12.41], [4.344, 1.067, 11.693], [9.866, 4.404, 7.752], [3.04, 8.358, 9.344], [9.695, 1.284, 12.092], [4.779, 7.23, 7.426], [6.358, 0.833, 6.573], [8.66, 0.322, 11.295], [8.28, 4.0, 5.743], [10.03, 7.358, 6.03], [0.396, 3.266, 5.645], [7.738, 0.859, 7.472], [6.301, 4.539, 10.268], [0.888, 8.255, 5.904], [6.811, 3.658, 6.335], [9.672, 7.992, 11.124], [2.421, 9.894, 11.427], [4.859, 0.7, 7.289], [0.001, 4.145, 9.212], [3.056, 7.347, 11.825], [5.948, 3.034, 12.335], [3.263, 0.778, 7.723], [5.831, 3.431, 9.183], [3.216, 4.839, 10.862], [3.914, 7.117, 8.769], [10.159, 9.804, 7.607], [5.838, 1.66, 11.462], [6.037, 6.415, 6.784], [4.265, 3.652, 8.75], [6.094, 7.874, 19.472], [5.936, 1.987, 9.875], [1.584, 3.784, 9.021], [4.077, 6.134, 11.328], [0.844, 1.93, 6.45], [7.196, 6.24, 7.943], [6.655, 10.052, 5.592], [10.175, 5.834, 5.463], [1.741, 1.936, 11.422], [10.169, 5.404, 10.146], [2.39, 1.992, 7.013], [0.697, 8.171, 10.548], [2.906, 0.878, 10.954], [7.415, 8.677, 5.986], [9.076, 9.345, 11.778], [10.036, 2.889, 10.156], [3.116, 0.926, 9.341], [9.21, 0.554, 8.119], [8.287, 7.394, 8.361], [0.19, 2.437, 11.585], [6.299, 2.237, 5.728], [8.869, 8.301, 5.342], [2.264, 8.431, 10.779], [10.222, 1.77, 7.649], [7.954, 1.514, 15.296], [7.134, 0.712, 11.706], [6.383, 4.539, 11.903], [7.6, 8.695, 7.628], [8.944, 0.39, 9.695], [2.43, 9.941, 7.253], [7.954, 2.879, 16.117], [4.688, 2.602, 17.857], [3.005, 8.457, 15.921], [6.306, 5.413, 19.985], [6.295, 8.997, 23.647], [6.269, 4.071, 18.208], [3.015, 7.902, 19.089], [2.797, 9.0, 23.649], [2.784, 2.694, 19.573], [7.822, 4.927, 12.414], [9.785, 9.282, 18.145], [9.836, 0.17, 19.986], [4.542, 6.594, 21.645], [0.9, 2.739, 17.788], [9.292, 3.819, 15.91], [4.54, 2.596, 23.221], [9.793, 6.558, 23.606], [1.044, 9.319, 21.836], [2.793, 3.745, 23.658], [0.731, 2.17, 14.639], [6.291, 1.304, 23.592], [0.701, 5.528, 14.786], [2.794, 10.434, 22.115], [1.036, 1.348, 21.636], [6.296, 10.435, 22.119], [4.539, 1.344, 21.635], [8.194, 2.703, 17.797], [9.795, 10.438, 22.122], [9.795, 9.002, 23.653], [9.837, 5.44, 19.918], [4.544, 9.317, 21.83], [8.044, 1.348, 21.639], [4.545, 7.85, 23.225], [1.03, 1.429, 19.505], [8.104, 1.536, 19.557], [1.041, 2.596, 23.226], [2.784, 4.076, 18.125], [6.288, 3.745, 23.648], [1.102, 6.807, 19.396], [8.038, 6.704, 19.5], [9.812, 4.12, 18.253], [8.046, 7.851, 23.226], [8.052, 5.25, 18.109], [6.292, 5.185, 22.125], [2.792, 5.186, 22.131], [4.496, 6.623, 19.576], [9.51, 8.811, 15.991], [1.044, 7.852, 23.231], [9.792, 1.306, 23.596], [1.077, 5.296, 17.992], [2.724, 0.213, 19.962], [4.53, 5.261, 18.037], [9.794, 5.188, 22.132], [8.047, 6.596, 21.644], [2.679, 9.451, 17.598], [0.886, 0.064, 17.93], [8.126, 0.091, 18.135], [8.044, 4.07, 21.839], [8.048, 9.319, 21.833], [2.745, 5.466, 19.986], [2.794, 6.557, 23.602], [6.762, 6.896, 15.312], [2.79, 1.303, 23.587], [1.043, 4.072, 21.844], [6.297, 6.555, 23.596], [6.431, 9.482, 18.31], [6.551, 3.677, 16.221], [4.539, 4.068, 21.833], [8.042, 2.599, 23.226], [9.791, 3.747, 23.658], [4.486, 1.369, 19.516], [0.935, 8.028, 17.677], [1.04, 6.599, 21.648], [6.324, 0.198, 20.0], [7.814, 8.154, 15.951], [5.124, 7.993, 14.412], [6.426, 9.497, 16.276], [2.902, 3.415, 16.199], [6.354, 2.67, 19.67], [10.488, 3.778, 12.57], [9.811, 2.742, 19.743], [1.532, 1.971, 16.182], [4.556, 10.245, 18.184], [0.843, 7.574, 15.176], [9.509, 5.244, 11.842], [4.237, 2.067, 16.109], [5.067, 1.344, 14.766], [7.998, 8.022, 17.905], [2.855, 0.772, 16.523], [9.823, 7.922, 19.656], [6.578, 0.377, 14.865], [0.122, 3.854, 14.53], [6.427, 9.488, 13.707]]}, "structure_after_r2SCAN": {"cell_angstrom": [10.5, 10.5, 29.0], "elements": "Si O O Si O O Si O O O O O O O O O O O Si Si O Si O O O O Si Si O O Si O O Si Si O Si O Si Si O O O O Si Si O O O O O O O Si Si O O O Si Si Si O O Si O O O Si O O O Si O O O O Hf O O O O Hf O O O O Hf O O O O O O Hf O Hf O O Hf O O O O Hf Hf Hf Hf Hf O Hf Hf Hf Hf O Hf Hf Hf O Hf O O O O Hf O Hf O O O O O O O O O O Hf O O Hf O Hf O O O Ga Pr O O O O O Ga O Pr Ga Ga O O O O Ga Ga O", "tags": "00100110100011011001000010011011101100100111100001101101110010010111010111121121111211222212122221221222112121112122112211122111221212221122211211111111111111111111", "positions_angstrom": [[9.808, 4.388, 6.137], [6.827, 3.411, 7.931], [9.889, 6.898, 12.394], [0.954, 9.727, 6.585], [6.502, 7.398, 5.589], [4.848, 6.71, 10.035], [2.964, 4.472, 9.238], [2.878, 5.903, 8.493], [8.62, 7.548, 9.933], [0.759, 0.532, 5.599], [5.803, 4.938, 6.141], [9.678, 7.114, 7.593], [5.186, 5.594, 12.385], [4.303, 1.138, 11.686], [9.866, 4.404, 7.752], [3.043, 8.349, 9.346], [9.628, 1.217, 12.018], [4.779, 7.23, 7.426], [6.358, 0.833, 6.573], [8.599, 0.225, 11.273], [8.28, 4.0, 5.743], [10.03, 7.358, 6.03], [0.396, 3.266, 5.645], [7.738, 0.859, 7.472], [6.284, 4.511, 10.269], [0.888, 8.255, 5.904], [6.811, 3.658, 6.335], [9.684, 7.928, 11.138], [2.488, 9.848, 11.429], [4.859, 0.7, 7.289], [0.007, 4.113, 9.195], [3.03, 7.269, 11.817], [6.017, 2.991, 12.357], [3.263, 0.778, 7.723], [5.828, 3.403, 9.183], [3.186, 4.786, 10.839], [3.914, 7.117, 8.769], [10.159, 9.804, 7.607], [5.833, 1.626, 11.482], [6.037, 6.415, 6.784], [4.265, 3.652, 8.75], [6.17, 7.085, 19.122], [5.956, 1.97, 9.895], [1.583, 3.746, 8.975], [4.057, 6.066, 11.294], [0.844, 1.93, 6.45], [7.196, 6.24, 7.943], [6.655, 10.052, 5.592], [10.175, 5.834, 5.463], [1.684, 1.844, 11.325], [10.24, 5.35, 10.175], [2.39, 1.992, 7.013], [0.707, 8.162, 10.575], [2.905, 0.841, 10.935], [7.415, 8.677, 5.986], [9.051, 9.266, 11.768], [9.996, 2.829, 10.068], [3.141, 0.891, 9.332], [9.21, 0.554, 8.119], [8.287, 7.394, 8.361], [0.14, 2.328, 11.478], [6.299, 2.237, 5.728], [8.869, 8.301, 5.342], [2.279, 8.399, 10.783], [10.222, 1.77, 7.649], [8.1, 0.828, 14.948], [7.073, 0.599, 11.721], [6.411, 4.493, 11.893], [7.6, 8.695, 7.628], [8.892, 0.318, 9.677], [2.43, 9.941, 7.253], [8.052, 2.165, 15.811], [4.809, 1.806, 17.545], [3.108, 7.808, 15.623], [6.384, 4.626, 19.666], [6.384, 8.197, 23.317], [6.353, 3.292, 17.902], [3.1, 7.116, 18.766], [2.886, 8.2, 23.319], [2.88, 1.903, 19.245], [7.846, 4.937, 12.356], [9.874, 8.522, 17.863], [9.927, -0.623, 19.66], [4.631, 5.794, 21.314], [1.001, 1.988, 17.46], [9.374, 3.156, 15.69], [4.629, 1.796, 22.89], [9.882, 5.758, 23.275], [1.133, 8.519, 21.505], [2.883, 2.945, 23.328], [0.842, 1.708, 14.308], [6.38, 0.503, 23.261], [0.791, 5.051, 14.675], [2.883, 9.634, 21.785], [1.125, 0.548, 21.306], [6.385, 9.634, 21.788], [4.629, 0.544, 21.305], [8.271, 1.93, 17.48], [9.884, 9.638, 21.791], [9.884, 8.202, 23.323], [9.917, 4.652, 19.603], [4.634, 8.517, 21.499], [8.133, 0.547, 21.309], [4.634, 7.05, 22.895], [1.115, 0.669, 19.176], [8.189, 0.759, 19.234], [1.13, 1.796, 22.895], [2.864, 3.321, 17.83], [6.378, 2.945, 23.318], [1.193, 6.039, 19.063], [8.122, 5.92, 19.179], [9.898, 3.354, 17.943], [8.136, 7.05, 22.896], [8.128, 4.476, 17.81], [6.381, 4.385, 21.794], [2.881, 4.386, 21.801], [4.585, 5.841, 19.255], [9.569, 8.153, 15.708], [1.133, 7.052, 22.9], [9.881, 0.506, 23.266], [1.161, 4.524, 17.7], [2.809, -0.585, 19.608], [4.615, 4.472, 17.735], [9.883, 4.388, 21.802], [8.136, 5.796, 21.313], [2.755, 8.743, 17.336], [0.968, -0.679, 17.618], [8.206, -0.674, 17.821], [8.134, 3.27, 21.508], [8.137, 8.519, 21.503], [2.838, 4.674, 19.663], [2.883, 5.757, 23.272], [6.817, 6.162, 15.086], [2.879, 0.503, 23.256], [1.132, 3.272, 21.513], [6.386, 5.755, 23.266], [6.524, 8.707, 17.982], [6.64, 2.939, 15.907], [4.628, 3.268, 21.503], [8.131, 1.799, 22.895], [9.88, 2.947, 23.328], [4.586, 0.578, 19.187], [1.029, 7.304, 17.362], [1.129, 5.799, 21.318], [6.408, -0.594, 19.672], [7.916, 7.409, 15.645], [5.18, 7.404, 14.26], [6.537, 8.788, 15.945], [3.048, 2.719, 15.887], [6.455, 1.894, 19.374], [10.472, 3.627, 12.488], [9.9, 1.951, 19.421], [1.665, 1.33, 15.814], [4.649, 9.47, 17.855], [0.941, 7.154, 14.813], [9.564, 5.163, 11.862], [4.364, 1.35, 15.781], [5.22, 0.652, 14.439], [8.101, 7.259, 17.603], [2.936, 0.079, 16.192], [9.916, 7.128, 19.347], [6.741, -0.318, 14.486], [0.225, 3.396, 14.39], [6.559, 8.811, 13.344]]}, "notes_on_the_results": {"known_limit": "Where our DFT code holds a lanthanide's 4f shell in the core, it uses pslibrary's PAW files with an added f projector. That projector was set by agreement with VASP, so a repeat in VASP isn't wholly independent. "}, "run_times": ["melt and quench of 2 cells with the learned potential PET-MAD, 64 runs (164 atoms): 2,189 to 5,315 s each on 4 vCPUs (AMD EPYC, Intel Xeon).", "r²SCAN relaxation in our DFT code, 127 runs (164 atoms): 112 to 1,288 s each on 16 vCPUs (AMD EPYC, Intel Xeon).", "HSE06 single point in our DFT code, 4 runs (164 atoms): 423 to 804 s each on 16 vCPUs (AMD EPYC, Intel Xeon).", "r²SCAN relaxation in our DFT code (164 atoms): 599 s on 16 vCPUs (AMD EPYC)."]}